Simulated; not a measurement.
{"title": "NF₃ breaking its N–F bond, on bare monoclinic ZrO₂(001)", "sort": "an etchant's dissociation", "process": "chemical etching, by neutral molecules or atoms in a vacuum, with no ions, light or solvent", "equation": "the surface + NF₃(g) → F (on 2 Zr) + NF₂ (near the surface, with no covalent bond to it)", "notation": "A star marks an atom that is bound to the rest of the solid, a dot a dangling bond, and (g) one molecule or atom in the gas.", "surface": "bare monoclinic ZrO₂(001).", "molecules": ["NF₃, nitrogen trifluoride"], "series": [{"series": "A molecule breaks one of its bonds on a bare surface (the surface: bare monoclinic ZrO₂(001))", "what_changes": "the etchant", "here": "NF₃"}, {"series": "A molecule breaks one of its bonds on a bare surface (the etchant: NF₃)", "what_changes": "the surface and its site", "here": "bare monoclinic ZrO₂(001)"}], "method": {"slab": "The slab was cut from the bulk crystal, with 4 trilayers, of which the lowest is held. Its back is bare and relaxed. For this record DFT relaxed all but the 24 held atoms of the slab's 96 (Zr₃₂O₆₄), in a periodic cell of 10.26 by 10.46 Å at 90° (1.07 nm²) that is 25 Å high.", "dft": "Plane-wave PAW DFT, with a cutoff of 570 eV (around which the plane waves fade out), the Γ point alone, Gaussian smearing of 0.01 eV and a dipole correction. Each gas is one molecule in a box, at the same cutoff. Structures were converged on r²SCAN+rVV10's own forces, to 0.03 eV/Å unless a doubt says otherwise, by our optimiser, in which a learned potential only chooses the next point. Each energy is then a single point with a search for lower electronic states, magnetic ones included. The values in HSE06-D3(BJ), rev-vdW-DF2 and RPBE are such single points on r²SCAN+rVV10's structures, and not those methods' own minima or saddles. RPBE has no dispersion term, so can put a state that dispersion binds, as it does a large adsorbed molecule, far too high.", "search": "Paths were searched with the potential PET-MAD (PET-MAD-S 1.6, learned from r²SCAN without spin), with D3(BJ) added. From 8 choices of reacting atoms it relaxed 176 poses with the bonds half made, tried to climb from 21 of them to saddles, and drove the bonds from 10 other starts, and found 12 paths, repeats included. 5 of the lowest paths were then tried in DFT. The record gives one that runs downhill from the gas if there is one, and otherwise the lowest, preferring those without side reactions. Each saddle has a negative curvature in DFT, and was followed down on both sides. A lower path, or another reaction altogether, may exist. Any barrier between the gas and the path's start wasn't searched for in DFT. Beside those counts, a second search from 40 new starts, with another learned potential, offered DFT no further path. The lowest product was sought from poses of the whole gas, and then by 648 relaxations in another learned potential, with the fragments set down at random sites or as in like cases' products. DFT relaxed 2 of the forms that those searches gave. The times that are listed leave out those searches' runs on the potentials.", "zero_point_terms": "They are harmonic, from the vibrations of 11 atoms at and around the reacting bonds, with all the others held.", "warnings": "The optimiser's points go through the program's interface for dynamics, which can warn of a trajectory's energy whenever the search jumps to an unrelated structure. A real change of electronic state at a given structure shows against its single point, and is then listed as a doubt."}, "known_errors": ["This sort of step hasn't been checked against measurements. Where 17 saddles from the same search were set against experiments, mostly for small molecules on silicon and metals, r²SCAN+rVV10's energy from the gas was off by 0.38 eV on average (70% of their mean size), and too low in 16.", "In a random 44 steps with a whole barrier, a harder search from another seed moved that by a mean 0.04 eV (3%), and lowered no highest saddle by over 0.05 eV, but in two it found only a barrier 0.3 or 0.5 eV (5 or 48%) higher. Of eight with a partial or stray path, it lowered one by 1.05 eV (75% of those barriers' mean). Of 11 with no barrier, it gave a saddle in one. ", "Energies are electronic ones, extrapolated to no smearing, with no zero-point, thermal or entropy terms and no spin–orbit coupling. They hold for this slab and coverage, and the slab's size wasn't varied for this case.", "The usual search tries only some starts, at nearby pairs of sites, so for a dissociation it can miss a much easier route, such as an attack from another side or by a farther atom."], "reacting_bonds": {"mechanism_searched": "One N–F bond parts. The halves were drawn towards open atoms of the surface, but are free to end anywhere, or to part further.", "site_and_mechanism": "with F drawn to Zr and N to O", "bonds_to_break": ["F98–N97"], "pairs_that_the_search_drew_together": ["Zr85–F98", "O92–N97"]}, "outcome": "One saddle was found on the path. The lowest product found with no other bond of the gas parted is F (on 2 Zr) + NF₂ (on 1 O and 1 Zr). At another site the product's fragments didn't hold, but parted further as DFT relaxed them, for a reaction energy of -4.87 eV in r²SCAN+rVV10.", "values": [{"quantity": "barrier", "definition": "The energy of the saddle less that of the path's start.", "eV": {"r²SCAN+rVV10": 0.15, "HSE06-D3(BJ)": 0.51, "rev-vdW-DF2": 0.07, "RPBE": 0.2}, "agreement": "The slab's 3 methods with dispersion span 0.44 eV, or 293% of r²SCAN+rVV10's value.", "zero_point_term_to_add_eV": {"r²SCAN+rVV10": -0.03}}, {"quantity": "saddle's energy from the gas", "definition": "The energy of the saddle less that of the reactants apart. It's negative where the saddle lies below the gas's level.", "eV": {"r²SCAN+rVV10": -0.33, "HSE06-D3(BJ)": 0.28, "rev-vdW-DF2": -0.25, "RPBE": 0.43}, "agreement": "The slab's 3 methods with dispersion disagree on the sign, and span 0.61 eV, or 185% of r²SCAN+rVV10's value. RPBE, without dispersion, has the opposite sign to r²SCAN+rVV10.", "zero_point_term_to_add_eV": {"r²SCAN+rVV10": -0.01}}, {"quantity": "reverse barrier", "definition": "The energy of the saddle less that of the path's end.", "eV": {"r²SCAN+rVV10": 0.83, "HSE06-D3(BJ)": 1.28, "rev-vdW-DF2": 0.33, "RPBE": 0.57}, "agreement": "The slab's 3 methods with dispersion span 0.95 eV, or 114% of r²SCAN+rVV10's value.", "zero_point_term_to_add_eV": {"r²SCAN+rVV10": 0.02}}, {"quantity": "largest rise", "definition": "Each method's own largest rise from one state to a later one, between the reactants and the products, among the states that it calculated. In r²SCAN+rVV10 it's from the path's start to the saddle.", "eV": {"r²SCAN+rVV10": 0.15, "HSE06-D3(BJ)": 0.51, "rev-vdW-DF2": 0.07, "RPBE": 0.43}, "agreement": "The slab's 3 methods with dispersion span 0.44 eV, or 293% of r²SCAN+rVV10's value.", "zero_point_term_to_add_eV": {"r²SCAN+rVV10": -0.03}}, {"quantity": "adsorption energy", "definition": "The energy of the path's start less that of the reactants apart. It's negative where the gas binds, before it reacts. Only places near the reacting sites were searched.", "eV": {"r²SCAN+rVV10": -0.48, "HSE06-D3(BJ)": -0.23, "rev-vdW-DF2": -0.31, "RPBE": 0.23}, "agreement": "The slab's 3 methods with dispersion agree on the sign, and span 0.25 eV, or 52% of r²SCAN+rVV10's value. RPBE, without dispersion, has the opposite sign to r²SCAN+rVV10.", "zero_point_term_to_add_eV": {"r²SCAN+rVV10": 0.02}}, {"quantity": "reaction energy", "definition": "The energy of the path's end less that of the reactants apart. It's negative where the step releases energy. The product is the minimum in which this path ends, and may not be the lowest.", "eV": {"r²SCAN+rVV10": -1.15, "HSE06-D3(BJ)": -1.01, "rev-vdW-DF2": -0.58, "RPBE": -0.14}, "agreement": "The slab's 3 methods with dispersion agree on the sign, and span 0.57 eV, or 50% of r²SCAN+rVV10's value. RPBE, without dispersion, has the same sign as r²SCAN+rVV10.", "zero_point_term_to_add_eV": {"r²SCAN+rVV10": -0.03}}, {"quantity": "reaction energy to the lowest product found", "definition": "The energy of the same bond's splitting, to the lowest product of a separate search over sites and conformers, which a learned potential proposed and DFT relaxed. No path to that product was calculated. This case's series take this value. In it N97 is bonded to O90, F99, F100 and Zr87; F98 is bonded to Zr85 and Zr82. The lowest product also has Zr87–O92 formed, and Zr85–O92 parted, which its energy includes.", "eV": {"r²SCAN+rVV10": -3.74, "HSE06-D3(BJ)": -3.73, "rev-vdW-DF2": -3.34, "RPBE": -2.39}, "agreement": "The slab's 3 methods with dispersion agree on the sign, and span 0.40 eV, or 11% of r²SCAN+rVV10's value. RPBE, without dispersion, has the same sign as r²SCAN+rVV10."}], "rate_constants": {"about": "log₁₀ of rates in s⁻¹ over one saddle at one site, by harmonic transition-state theory. Each takes its method's energies, and r²SCAN+rVV10's quantum vibrations of the atoms that the zero-point terms cover, with those under 50 cm⁻¹ raised to that. The spread is that of the methods with dispersion. It isn't the whole error, since tunnelling, other paths, anharmonic motion and the other atoms' entropy are left out. None is given where a barrier is too low for the theory, or from a molecule that the method binds by under 3kT. They haven't been checked against measurements, and aren't rates of growth or etching.", "tables": [{"of": "From the gas over the saddle. It's for a free site and an ideal gas at 1 Torr, and holds while adsorbed molecules mostly desorb again. None is given where they would mostly fill the site.", "rates": [{"celsius": 25, "log10_per_second": {"r²SCAN+rVV10": null, "HSE06-D3(BJ)": -3.4, "rev-vdW-DF2": null, "RPBE": -6.1}}, {"celsius": 250, "log10_per_second": {"r²SCAN+rVV10": 4.8, "HSE06-D3(BJ)": -1.0, "rev-vdW-DF2": 4.0, "RPBE": -2.6}, "spread_in_decades": 5.8}, {"celsius": 600, "log10_per_second": {"r²SCAN+rVV10": 3.9, "HSE06-D3(BJ)": 0.4, "rev-vdW-DF2": 3.4, "RPBE": -0.5}, "spread_in_decades": 3.5}]}, {"of": "From the path's start over the saddle. The molecule can desorb instead, so this doesn't rank gases by how readily they react.", "rates": [{"celsius": 25, "log10_per_second": {"r²SCAN+rVV10": 10.4, "HSE06-D3(BJ)": 4.5, "rev-vdW-DF2": 11.9, "RPBE": null}, "spread_in_decades": 7.4}, {"celsius": 250, "log10_per_second": {"r²SCAN+rVV10": 11.4, "HSE06-D3(BJ)": 8.0, "rev-vdW-DF2": null, "RPBE": null}}, {"celsius": 600, "log10_per_second": {"r²SCAN+rVV10": 12.0, "HSE06-D3(BJ)": null, "rev-vdW-DF2": null, "RPBE": null}}]}, {"of": "Backwards from the path's end over the saddle.", "rates": [{"celsius": 25, "log10_per_second": {"r²SCAN+rVV10": -2.6, "HSE06-D3(BJ)": -10.3, "rev-vdW-DF2": 5.8, "RPBE": 1.7}, "spread_in_decades": 16.1}, {"celsius": 250, "log10_per_second": {"r²SCAN+rVV10": 3.5, "HSE06-D3(BJ)": -0.9, "rev-vdW-DF2": 8.2, "RPBE": 5.9}, "spread_in_decades": 9.1}, {"celsius": 600, "log10_per_second": {"r²SCAN+rVV10": 6.7, "HSE06-D3(BJ)": 4.1, "rev-vdW-DF2": 9.5, "RPBE": 8.1}, "spread_in_decades": 5.4}]}]}, "states": {"about": "All of these are r²SCAN+rVV10's, unless a key names another method. An atom's number is its place in the cell, and a bonded neighbour is any atom within about 1.3 times the sum of the covalent radii, which at a saddle can be a mere contact. Energies count from the surface before the step, with any arriving gas far away. An imaginary wavenumber is from DFT's curvature along a direction that the optimiser's model gave, so its size is a lower limit. Atoms' moments are Hirshfeld's. A slab's gap and edges are those of the whole thin slab at its k-points, surface states and underside included, so they aren't the material's own. Where a molecule has no bound empty level, its LUMO is a state of its box. The dipole is the whole cell's, and is positive where its positive end is on top.", "in_order": [{"state": "the surface before the step", "is": "a minimum", "bonded_neighbours_Å": {"Zr85": "O77 1.97, O93 1.99, O74 2.07, O92 2.10, O69 2.29", "O92": "Zr84 1.99, Zr85 2.10"}, "bader_charges_e": {"Zr85": 2.61, "O92": -1.3}, "gap_eV": {"r²SCAN+rVV10": 3.98, "HSE06-D3(BJ)": 5.06}, "band_edges_from_the_vacuum_eV": {"r²SCAN+rVV10": {"highest_filled": -7.34, "lowest_empty": -3.36}, "HSE06-D3(BJ)": {"highest_filled": -8.04, "lowest_empty": -2.98}}, "dipole_e_Å": 0.0}, {"state": "the arriving gas", "is": "a molecule of NF₃", "lengths_Å": {"F98–N97": 1.38}, "bonded_neighbours_Å": {"N97": "F99 1.38, F100 1.38, F98 1.38", "F98": "N97 1.38"}, "bader_charges_e": {"N97": 0.88, "F98": -0.29}, "homo_lumo_gap_eV": {"r²SCAN+rVV10": 8.08, "HSE06-D3(BJ)": 9.71}}, {"state": "the path's start", "is": "a minimum", "energy_eV": -0.48, "lengths_Å": {"F98–N97": 1.51, "Zr85–F98": 2.49, "O92–N97": 2.87}, "bonded_neighbours_Å": {"Zr85": "O77 1.98, O93 2.00, O74 2.07, O92 2.13, O69 2.29, F98 2.49", "O92": "Zr84 1.99, Zr85 2.13", "N97": "F99 1.35, F100 1.35, F98 1.51", "F98": "N97 1.51, Zr85 2.49"}, "bader_charges_e": {"Zr85": 2.63, "O92": -1.29, "N97": 0.9, "F98": -0.41, "sum over the atoms from the gas": -0.03}, "gap_eV": {"r²SCAN+rVV10": 3.02, "HSE06-D3(BJ)": 4.41}, "dipole_e_Å": 0.28}, {"state": "the saddle", "is": "a saddle", "energy_eV": -0.33, "lengths_Å": {"F98–N97": 1.83, "Zr85–F98": 2.35, "O92–N97": 2.84}, "imaginary_wavenumber_per_cm": 406, "bonded_neighbours_Å": {"Zr85": "O77 1.99, O93 2.01, O74 2.09, O92 2.14, O69 2.27, F98 2.35", "O92": "Zr84 1.99, Zr85 2.14", "N97": "F99 1.32, F100 1.33", "F98": "Zr85 2.35, Zr82 2.38"}, "bader_charges_e": {"Zr85": 2.65, "O92": -1.29, "N97": 0.86, "F98": -0.55, "sum over the atoms from the gas": -0.18}, "moments_muB": {"cell": 0.0, "N97": 0.17, "O90": -0.16}, "gap_eV": {"r²SCAN+rVV10": 0.31, "HSE06-D3(BJ)": 1.07}, "dipole_e_Å": 0.41, "other_bonds_since_the_reactants": "Zr82–F98 formed"}, {"state": "the path's end", "is": "a minimum", "energy_eV": -1.15, "lengths_Å": {"F98–N97": 2.96, "Zr85–F98": 2.16, "O92–N97": 3.12}, "bonded_neighbours_Å": {"Zr85": "O93 2.03, O77 2.04, O74 2.12, O92 2.13, O69 2.29, F98 2.16", "O92": "Zr84 1.98, Zr85 2.13", "N97": "F99 1.35, F100 1.36", "F98": "Zr82 2.11, Zr85 2.16"}, "bader_charges_e": {"Zr85": 2.69, "O92": -1.28, "N97": 0.61, "F98": -0.76, "sum over the atoms from the gas": -0.77}, "moments_muB": {"cell": 0.0, "O90": -0.87, "N97": 0.73, "F100": 0.13, "F99": 0.13}, "gap_eV": {"r²SCAN+rVV10": 1.09, "HSE06-D3(BJ)": 2.64}, "dipole_e_Å": -0.1, "other_bonds_since_the_reactants": "Zr82–F98 formed"}]}, "structures": {"about": "Positions in Å of the reacting groups and the atoms that hold them, with the vacuum along +z. The minima and saddles are r²SCAN+rVV10's. The slab is periodic in its plane, so two bonded atoms may be printed a cell apart.", "the path's start": "O69 2.93 1.24 13.38; O74 3.20 -1.30 14.00; O77 5.32 1.52 14.31; Zr82 1.64 -2.41 14.92; Zr84 6.78 -2.42 14.87; Zr85 4.04 0.24 15.11; O92 5.63 -1.04 15.72; O93 2.82 1.56 15.98; N97 3.94 -1.95 17.84; F98 3.06 -1.07 16.99; F99 3.01 -2.42 18.70; F100 4.56 -1.00 18.58", "the saddle": "O69 2.91 1.22 13.38; O74 3.23 -1.32 13.92; O77 5.29 1.51 14.33; Zr82 1.71 -2.42 14.92; Zr84 6.76 -2.41 14.87; Zr85 3.98 0.23 15.11; O92 5.60 -1.04 15.71; O93 2.81 1.61 15.97; N97 3.93 -2.02 17.78; F98 2.82 -1.16 16.60; F99 2.99 -2.50 18.57; F100 4.36 -0.95 18.43", "the path's end": "O69 2.87 1.22 13.39; O74 3.31 -1.33 13.81; O77 5.25 1.55 14.34; Zr82 1.86 -2.51 14.87; Zr84 6.77 -2.43 14.86; Zr85 3.95 0.19 15.14; O92 5.63 -1.01 15.63; O93 2.81 1.66 15.97; N97 4.50 -2.39 18.19; F98 2.65 -1.12 16.26; F99 3.37 -2.79 18.82; F100 4.57 -1.07 18.49"}, "run_times": ["search for the step's paths with the learned potential PET-MAD and D3(BJ) (100 atoms): 2,788 s on 16 vCPUs (Intel Xeon).", "starts for a second search with the learned potential PET-MAD and D3(BJ) (100 atoms): 453 s on 8 vCPUs (AMD EPYC).", "searches for saddles and their ends with a learned potential, and not DFT (100 atoms): 124 s on one shared H100.", "r²SCAN+rVV10 relaxation, with the learned potential PET-MAD choosing the steps, 6 runs (96 to 100 atoms): 35 to 419 s each on 16 vCPUs (AMD EPYC, AMD EPYC 9755, Intel Xeon, Intel Xeon Platinum 8488C).", "r²SCAN+rVV10 single point, with a search for lower electronic states, 12 runs (96 to 100 atoms): 56 to 545 s each on 16 vCPUs (AMD EPYC, AMD EPYC 9755, Intel Xeon, Intel Xeon Platinum 8488C).", "r²SCAN+rVV10 relaxation of a molecule in the DFT code, with the learned potential PET-MAD choosing the steps (4 atoms): 17 s on 8 vCPUs (AMD EPYC).", "r²SCAN+rVV10 single point of a molecule in the DFT code, with a search for lower electronic states (4 atoms): 14 s on 8 vCPUs (AMD EPYC).", "r²SCAN+rVV10 search for saddles and their ends in the DFT code, with the learned potential PET-MAD choosing the steps, 2 runs (100 atoms): 1,422 to 8,372 s each on 16 vCPUs (AMD EPYC, Intel Xeon).", "rev-vdW-DF2 single point, with a search for lower electronic states, 2 runs (96 to 100 atoms): 77 to 116 s each on 16 vCPUs (AMD EPYC 9755, Intel Xeon).", "RPBE single point, with a search for lower electronic states, 2 runs (96 to 100 atoms): 31 to 41 s each on 16 vCPUs (AMD EPYC, AMD EPYC 9755).", "HSE06-D3(BJ) single point, with a search for lower electronic states (100 atoms): 16 s on one H100.", "ωB97M-V single point, with a search for lower electronic states (100 atoms): 47 s on one H100.", "rev-vdW-DF2 single point of a molecule in the DFT code, with a search for lower electronic states (4 atoms): 11 s on 8 vCPUs (AMD EPYC).", "RPBE single point of a molecule in the DFT code, with a search for lower electronic states (4 atoms): 6 s on 8 vCPUs (AMD EPYC).", "HSE06-D3(BJ) single point of a molecule in the DFT code, with a search for lower electronic states (4 atoms): 12 s on 8 vCPUs (AMD EPYC).", "HSE06-D3(BJ) single point, with a search for lower electronic states (96 atoms): 243 s on 16 vCPUs (AMD EPYC).", "rev-vdW-DF2 single points on 3 structures in the DFT code, with a search for lower electronic states (100 atoms): 269 s on 16 vCPUs (AMD EPYC).", "RPBE single points on 3 structures in the DFT code, with a search for lower electronic states (100 atoms): 317 s on 16 vCPUs (Intel Xeon).", "HSE06-D3(BJ) single points on 3 structures in the DFT code, with a search for lower electronic states (100 atoms): 63 s on one H100.", "r²SCAN+rVV10 force constants by finite differences in the DFT code, 4 runs (96 to 100 atoms): 577 to 3,402 s each on 16 vCPUs (AMD EPYC, Intel Xeon).", "r²SCAN+rVV10 force constants by finite differences in the DFT code (4 atoms): 47 s on 8 vCPUs (AMD EPYC)."]}